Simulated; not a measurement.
{"formula": "FePd6Ag3", "space_group": "P2_1/m", "property": "relaxed structure and formation energy", "method": {"name": "r²SCAN", "program": "dft", "known_error": "On magnetic metals in our tests, it missed measured formation enthalpies by 0.08 eV per atom and volumes by 2% on average. Its competing phases and elements may have used any of our builds. Put on one zero, their energies agreed within 0.13 meV per atom in nine of ten, but about one magnetic run in fifty ended in another state."}, "notes": ["A learned potential took the relaxation's first steps, and DFT finished it. No distortion of lower symmetry was looked for, except any that an order of spins or orbitals brings, so the crystal may be unstable against one.", "The hull is built from a list of measured and predicted phases of these elements, in the same method. Most of those were relaxed by a learned potential and then loosely by DFT, which in a few left the potential's cell as it was.", "In our tests the cohesive energies of 22 transition metals missed by 0.4 eV per atom on average, and a compound carries its elements' errors in proportion.", "The states at the Fermi level are averaged over about 0.1 eV.", "A label such as Pd1 counts that element's sites, in the structure's order.", "The formation energy is relative to ferromagnetic bcc Fe, fcc Pd (ferromagnetic in r²SCAN, unlike the real metal; the moments lower that metal by about 10 meV per Pd atom) and fcc Ag.", "Our list of phases has no other structure of this formula, so none was compared.", "r²SCAN puts the magnetic metals Cr, Fe and Co too low in energy beside many of their compounds, so one that has been made can seem unstable, most of all where that element is among its competing phases. In our tests, the formation energies of CoSb, Co₂P, Zr₂Co, HfCo₂, FeGe, FeSi and Cr₃Si lay about 0.1 to 0.2 eV per atom above measured ones, but those of Pt's alloys with Cr or Fe (CrPt₃, FePt, FePt₃ and Fe₃Pt) lay about as far below.", "r²SCAN can give a metal moments that are too large, or that the real one lacks, and can choose the wrong order."], "caution": "Some of these results are doubtful; see the notes after them.", "structure": {"cell": {"a": 8.704, "b": 3.988, "c": 8.88, "beta": 91.76}, "sites": [["Fe", "2e", 0.0579, 0.25, 0.3838], ["Pd", "2e", 0.1286, 0.25, 0.6798], ["Pd", "2e", 0.3421, 0.25, 0.2998], ["Pd", "2e", 0.5513, 0.25, 0.8999], ["Pd", "2e", 0.7748, 0.25, 0.5076], ["Pd", "2e", 0.85, 0.25, 0.803], ["Pd", "2e", 0.9536, 0.25, 0.1066], ["Ag", "2e", 0.2481, 0.25, 0.9933], ["Ag", "2e", 0.4477, 0.25, 0.5971], ["Ag", "2e", 0.6537, 0.25, 0.2076]], "relaxed_in": "r²SCAN", "before_relaxation": {"source": "a calculated one from the Alexandria database", "space_group": "P2_1/m", "cell": {"a": 8.843, "b": 3.995, "c": 8.963, "beta": 91.17}, "sites": [["Fe", "2e", 0.0575, 0.25, 0.3847], ["Pd", "2e", 0.1288, 0.25, 0.6803], ["Pd", "2e", 0.3421, 0.25, 0.2996], ["Pd", "2e", 0.5516, 0.25, 0.8999], ["Pd", "2e", 0.7742, 0.25, 0.5078], ["Pd", "2e", 0.8507, 0.25, 0.8017], ["Pd", "2e", 0.9536, 0.25, 0.1064], ["Ag", "2e", 0.2479, 0.25, 0.9937], ["Ag", "2e", 0.4476, 0.25, 0.597], ["Ag", "2e", 0.6539, 0.25, 0.2075]]}}, "values": {"formation_energy_eV_per_atom": -0.095, "energy_above_hull_meV_per_atom": 18, "cohesive_energy_eV_per_atom": 3.88, "band_gap_eV": 0.0, "states_at_fermi_level_per_eV_per_atom": 0.5, "unenhanced_sommerfeld_coefficient_mJ_per_K2_per_mol_of_atoms": 1.18, "density_g_per_cm3": 10.97, "volume_Å3_per_atom": 15.4, "magnetic_order": "ferromagnetic", "kind_of_order_is_decided_in_this_method": false, "net_moment_μB_per_formula_unit": 4.64, "dimensions_of_bonding": 3, "is_polar": false, "nearest_neighbours_Å": {"Fe–Pd": 2.6, "Pd–Pd": 2.68, "Pd–Ag": 2.77}, "neighbours": {"Fe": "10 Pd at 2.60 to 2.73 Å and 2 Fe at 3.06 Å [cuboctahedron]", "Pd1 and Pd4": "3 Fe at 2.62 to 2.73 Å, 5 Pd at 2.68 to 2.86 Å and 4 Ag at 2.84 to 2.98 Å", "Pd2": "1 Fe at 2.61 Å, 6 Pd (2 at 2.74 and 4 at 2.84 Å) and 5 Ag at 2.77 to 2.86 Å [cuboctahedron]", "Pd3": "5 Pd (1 at 2.76, 2 at 2.83 and 2 at 2.84 Å) and 7 Ag at 2.79 to 2.85 Å [cuboctahedron]", "Pd5": "8 Pd at 2.68 to 2.82 Å, 2 Fe at 2.73 Å and 2 Ag at 2.84 Å [cuboctahedron]", "Pd6": "1 Fe at 2.60 Å, 7 Pd at 2.73 to 2.88 Å and 4 Ag (3 at 2.78 and 1 at 2.79 Å) [cuboctahedron]", "Ag1": "10 Pd at 2.78 to 2.94 Å and 2 Ag at 2.82 Å [cuboctahedron]", "Ag2 and Ag3": "8 Pd at 2.77 to 2.98 Å and 4 Ag at 2.80 to 2.82 Å [cuboctahedron]"}, "shortest_distances_of_other_pairs_Å": {"Fe–Ag": 3.81}, "lowest_mixture_of_other_formulas": [{"formula": "Pd4Ag5", "space_group": "C2/m", "share_of_atoms": 0.45, "formation_energy_eV_per_atom": -0.076, "structure_is_from": "Alexandria"}, {"formula": "Fe2Pd7", "space_group": "Fmmm", "share_of_atoms": 0.45, "formation_energy_eV_per_atom": -0.157, "structure_is_by_analogy": true}, {"formula": "PdAg", "space_group": "R-3m", "share_of_atoms": 0.1, "formation_energy_eV_per_atom": -0.076, "structure_is_from": "the Materials Project"}], "energy_above_that_mixture_meV_per_atom": 18}, "notes_on_the_results": {"notes": ["The magnetic order is undecided, since the lowest states are too close to rank with confidence."]}, "run_times": {"relaxation_and_ground_state": ["The learned potential PET-OMat, first guess at the structure, which DFT may not use (20 atoms): 5 s on 4 vCPUs (AMD EPYC).", "r²SCAN single point (20 atoms, 36 k-points, spin-polarised): 27 s on 4 vCPUs (Intel Xeon).", "r²SCAN single point, 15 runs: from 14 s (20 atoms, 108 k-points, light settings) to 2.2 min (40 atoms, 144 k-points, spin-polarised) on 16 vCPUs, summing to 13 min.", "r²SCAN relaxation, 2 runs (spin-polarised, 5 steps): 1.8 min (20 atoms, 126 k-points) and 2.2 min (40 atoms, 144 k-points) on 16 vCPUs (Intel Xeon).", "r²SCAN single point with band energies (20 atoms, 288 k-points, bands at 226 k-points, spin-polarised): 99 s on 16 vCPUs (Intel Xeon).", "Together these used 5.0 vCPU-hours."]}}